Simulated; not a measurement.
{"formula": "YNi4Ge", "space_group": "Cmmm", "property": "Bader charges", "method": {"name": "r²SCAN, with Bader's analysis of the density", "program": "our DFT code", "known_error": "In our tests on over 100 crystals, our DFT code's and VASP's mean charges of an element differed by 0.01 e in the median, and by about 0.3 e at most, in perchlorates, where our DFT code's match a calculation with all the electrons."}, "notes": ["A Bader charge is not an oxidation state: in a salt it's usually smaller, and in an alloy it also counts how the atoms share the space.", "Our own script averages the atoms' charges, and gives any maximum of the density on a bond between two like atoms of a non-metal or metalloid to those atoms.", "Electrons between the atoms, as in an electride, count as an atom's unless the density has a maximum there."], "structure": {"cell": {"a": 5.004, "b": 8.291, "c": 3.969}, "sites": [["Y", "2a", 0, 0, 0], ["Ni", "4f", 0.25, 0.25, 0.5], ["Ni", "4i", 0, 0.3345, 0], ["Ge", "2c", 0.5, 0, 0.5]], "relaxed_in": "r²SCAN", "starting_structure": "a calculated one from the Open Quantum Materials Database"}, "values": {"mean_charges_e": {"Y": 1.72, "Ni": -0.37, "Ge": -0.24}, "mean_basin_volumes_Å3": {"Y": 14.2, "Ni": 13.2, "Ge": 15.4}}, "ground_state": {"method": "r²SCAN", "program": "our DFT code", "energy_above_hull_meV_per_atom": 0, "magnetic_order": "none"}, "run_times": {"this_property": ["Our DFT code, r²SCAN single point with Bader charges (6 atoms, 1,100 k-points): 34 s on 4 vCPUs (AMD EPYC)."]}}